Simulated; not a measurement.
{"material": "amorphous La₉₅Hf₅ oxide", "family": "amorphous high-κ oxides", "design": {"base": "La", "second": "Hf", "second_percent": 5, "third": null, "third_percent": 0, "fourth": null, "fourth_percent": 0, "nitrogen": 0}, "nominal_atomic_percent": {"Hf": 1.98, "La": 37.62, "O": 60.4}, "method": "One cell of this glass, which learned potentials quenched from the melt and DFT then relaxed. One cell's values scatter about the glass's. Springs kept the hot anions from pairing. So fast a quench leaves more disorder than a real glass has, and the composition may really crystallise or unmix. VASP then calculated the cells in r²SCAN+rVV10 at one k-point, without spin. A cell counts as relaxed if no force is over 0.15 eV/Å. A learned potential proposes how the ions follow a strain or a field, and directions in which it slides are pinned. That can leave one cell's modulus a fifth too high. The moduli are Voigt's averages, an upper bound. Neighbours are counted within 1.32 times the cation's usual distance to its three nearest anions, and their means are over the cations. The mean bond length averages each kind of bond's median. The formation energy is from the elements' crystals and molecules, whose runs had their own cutoff and k-meshes, with no correction. The electrons' responses are plain r²SCAN's. The spectrum is of independent electrons on a finer mesh, with the empty bands raised by HSE06's shift. Tauc's line is fitted where α is 30,000 to 200,000 per cm, and no gap is given where it ends well below the cells' lowest transitions. The index is at 633 nm, from ε∞ in a finite field, with that spectrum's dispersion.", "check_against_measurements": {"summary": "Against measurements on dense films and bulk glasses of oxides and oxynitrides, this method's mean error, and its root-mean-square error in a change, were: density 1% low and 5% (45 cases); Young's modulus 18% low and 21% (29 cases); index 1% high and 3% (34 cases); dielectric constant κ 3% low and 37% (76 cases); Tauc gap 13% low and 23% (31 cases, and 1 with no value). Over amorphous materials of all sorts, they were 1% high and 2% for 50 bond lengths, and 1% high and 13% for 53 coordination numbers. No formation energy or thermal conductivity was compared.", "properties": {"density": {"bar": "met", "least_change_taken_as_resolved": "12%"}, "Young's modulus": {"bar": "missed, with an error in a change of 21% (23% among films), against a bar of 11% and 64% for predicting no change", "least_change_taken_as_resolved": "26%"}, "refractive index": {"bar": "missed, with an error in a change of 4.1% among films, against a bar of 3.5% and 19% for predicting no change", "least_change_taken_as_resolved": "7%"}, "dielectric constant κ": {"bar": "missed, with an error in a change of 37% (45% among films), against a bar of 15% and 90% for predicting no change", "least_change_taken_as_resolved": "57%"}, "Tauc gap": {"bar": "missed, with an error in a change of 23%, against a bar of 9% and 39% for predicting no change", "least_change_taken_as_resolved": "26%"}, "mean bond length": {"bar": "missed, with an error in a change of 2.7% among films, against a bar of 2% and 22% for predicting no change", "least_change_taken_as_resolved": "4%"}, "mean coordination number": {"bar": "missed, with an error in a change of 13% (15% among films), against a bar of 10% and 69% for predicting no change", "least_change_taken_as_resolved": "17%"}}}, "known_limit": "In the comparison with measurements, five of nine films with much La or Zr had a calculated κ of 1.6 to 1.8 times the measured one, though two of LaLuO₃ had a third too little. So a rise in κ that comes from adding either may not be real.", "atoms_in_the_cell": {"Hf": 2, "La": 38, "O": 61}, "density_g_per_cm3": 6.421, "youngs_modulus_gpa": 67.504, "mean_coordination": 6.425, "mean_bond_length_angstrom": 2.452, "formation_energy_ev_per_atom": -3.652, "static_dielectric_constant": 27.671, "refractive_index": 2.098, "tauc_gap_ev": 4.661, "bulk_modulus_gpa": 70.992, "shear_modulus_gpa": 25.16, "electronic_dielectric_constant": 4.255, "hse06_gap_between_levels_at_gamma_ev": 4.499, "failures": [], "structure_from_the_learned_potential": {"cubic_cell_side_angstrom": 11.979, "positions_angstrom": {"Hf": [[3.929, 0.888, 4.937], [4.039, 11.507, 11.509]], "La": [[6.332, 10.734, 8.623], [5.941, 7.515, 4.576], [9.481, 0.729, 8.585], [9.691, 1.837, 5.231], [0.841, 11.831, 4.562], [9.572, 4.433, 8.696], [6.875, 3.015, 3.478], [3.738, 1.539, 8.231], [3.706, 2.318, 1.52], [0.563, 1.993, 7.453], [0.51, 3.236, 11.184], [3.855, 9.36, 2.439], [2.891, 10.135, 6.781], [1.205, 7.593, 4.647], [2.078, 6.046, 1.362], [11.141, 6.62, 11.063], [6.42, 3.982, 7.204], [10.164, 0.512, 1.912], [3.376, 4.34, 5.121], [0.644, 11.541, 10.595], [1.048, 5.501, 7.803], [6.764, 11.066, 5.314], [8.203, 7.729, 7.714], [2.369, 8.373, 10.248], [3.823, 4.72, 10.05], [4.368, 7.24, 7.47], [11.679, 9.068, 8.059], [9.251, 10.019, 11.037], [10.042, 9.75, 4.758], [6.561, 2.056, 10.746], [11.84, 9.179, 1.473], [8.378, 8.036, 2.072], [6.73, 11.512, 1.9], [0.482, 3.475, 3.091], [5.788, 7.992, 10.849], [9.587, 4.178, 1.319], [5.649, 5.523, 1.358], [9.778, 5.957, 4.913]], "O": [[0.192, 8.765, 10.716], [2.649, 2.008, 3.801], [1.794, 8.23, 2.363], [5.392, 5.615, 5.806], [5.243, 10.088, 0.491], [4.414, 9.151, 9.111], [8.559, 10.34, 1.341], [5.261, 0.801, 0.571], [2.028, 3.729, 1.015], [7.853, 11.803, 7.193], [3.29, 5.234, 7.641], [7.699, 5.25, 2.615], [10.451, 2.954, 7.225], [11.453, 1.483, 3.716], [4.637, 7.195, 2.608], [7.896, 11.958, 10.242], [8.003, 2.85, 9.062], [4.826, 11.685, 6.607], [2.551, 10.135, 11.839], [11.765, 5.486, 1.218], [6.316, 8.896, 6.654], [5.669, 6.231, 9.16], [2.116, 3.001, 9.188], [11.706, 6.469, 6.066], [1.675, 10.528, 8.753], [11.426, 10.746, 3.06], [1.3, 3.773, 6.144], [1.321, 5.679, 10.362], [5.621, 0.815, 3.799], [2.311, 0.599, 6.399], [8.661, 11.815, 4.035], [10.304, 6.882, 8.894], [10.877, 7.955, 3.483], [8.311, 7.844, 4.552], [5.211, 3.023, 9.064], [10.271, 4.372, 10.956], [3.861, 6.692, 11.622], [2.584, 0.911, 11.724], [3.177, 11.079, 4.194], [5.097, 3.692, 11.895], [11.244, 2.526, 1.136], [0.635, 9.681, 5.771], [6.131, 9.693, 3.349], [11.122, 0.358, 6.336], [8.16, 2.062, 1.659], [8.377, 5.521, 6.95], [1.863, 5.447, 3.609], [4.9, 0.222, 9.828], [4.518, 2.519, 6.135], [11.092, 11.137, 0.266], [10.221, 4.01, 3.705], [7.566, 8.98, 9.642], [3.525, 8.199, 5.337], [10.619, 10.802, 9.337], [7.597, 2.881, 5.564], [9.973, 8.098, 0.476], [9.738, 9.104, 6.873], [11.602, 1.576, 9.689], [1.921, 7.749, 7.937], [4.814, 3.906, 2.975], [7.126, 7.11, 0.452]]}}, "structure_relaxed_by_dft": {"cubic_cell_side_angstrom": 11.957, "positions_angstrom": {"Hf": [[3.934, 0.891, 4.932], [4.003, 11.483, 11.48]], "La": [[6.307, 10.702, 8.608], [5.911, 7.498, 4.547], [9.454, 0.725, 8.596], [9.685, 1.85, 5.243], [0.854, 11.827, 4.544], [9.536, 4.442, 8.68], [6.904, 3.019, 3.476], [3.716, 1.557, 8.236], [3.71, 2.318, 1.541], [0.564, 1.957, 7.43], [0.536, 3.193, 11.165], [3.821, 9.351, 2.423], [2.903, 10.096, 6.75], [1.165, 7.562, 4.623], [2.093, 6.043, 1.338], [11.134, 6.617, 11.039], [6.388, 3.977, 7.213], [10.14, 0.535, 1.913], [3.386, 4.342, 5.103], [0.644, 11.491, 10.584], [1.058, 5.443, 7.779], [6.76, 11.059, 5.293], [8.19, 7.744, 7.64], [2.382, 8.337, 10.239], [3.845, 4.714, 10.064], [4.367, 7.221, 7.464], [11.661, 9.045, 8.041], [9.214, 9.992, 11.026], [10.022, 9.766, 4.752], [6.57, 2.028, 10.776], [11.804, 9.168, 1.464], [8.379, 7.974, 2.095], [6.708, 11.463, 1.883], [0.466, 3.503, 3.116], [5.816, 7.954, 10.849], [9.572, 4.181, 1.269], [5.671, 5.504, 1.378], [9.686, 5.923, 4.894]], "O": [[0.205, 8.756, 10.718], [2.655, 2.01, 3.791], [1.775, 8.198, 2.345], [5.41, 5.616, 5.802], [5.236, 10.042, 0.436], [4.422, 9.092, 9.138], [8.548, 10.303, 1.371], [5.195, 0.768, 0.587], [2.05, 3.731, 0.999], [7.857, 11.745, 7.18], [3.288, 5.204, 7.58], [7.697, 5.363, 2.732], [10.464, 2.98, 7.232], [11.441, 1.493, 3.713], [4.64, 7.192, 2.566], [7.864, 11.926, 10.253], [7.999, 2.83, 9.094], [4.821, 11.665, 6.585], [2.524, 10.114, 11.884], [11.73, 5.489, 1.23], [6.247, 8.904, 6.654], [5.634, 6.188, 9.154], [2.07, 3.074, 9.145], [11.651, 6.407, 6.032], [1.707, 10.5, 8.742], [11.41, 10.743, 3.049], [1.299, 3.721, 6.082], [1.362, 5.752, 10.384], [5.611, 0.832, 3.769], [2.317, 0.585, 6.372], [8.625, 11.881, 3.989], [10.294, 6.896, 8.872], [10.803, 7.945, 3.456], [8.273, 7.884, 4.636], [5.2, 3.0, 9.078], [10.301, 4.376, 10.9], [3.912, 6.644, 11.623], [2.55, 0.933, 11.633], [3.177, 11.069, 4.132], [5.097, 3.674, 11.906], [11.202, 2.541, 1.132], [0.641, 9.652, 5.756], [6.11, 9.679, 3.344], [11.102, 0.341, 6.316], [8.101, 2.157, 1.53], [8.338, 5.516, 6.949], [1.875, 5.438, 3.592], [4.851, 0.186, 9.795], [4.521, 2.508, 6.127], [11.041, 11.146, 0.268], [10.136, 3.972, 3.684], [7.557, 8.948, 9.604], [3.495, 8.149, 5.311], [10.587, 10.769, 9.325], [7.597, 2.887, 5.574], [9.952, 8.069, 0.478], [9.73, 9.136, 6.864], [11.614, 1.543, 9.663], [1.915, 7.704, 7.929], [4.843, 3.908, 2.988], [7.194, 7.003, 0.416]]}}, "run_times": ["melt and quench on the learned potential PET-MAD-S 1.6 (with VASP's single points, to correct its pressure), 6 runs (101 atoms): 9,635 to 20,998 s each on 4 vCPUs (AMD EPYC).", "r²SCAN+rVV10 relaxation in VASP, 6 runs (101 atoms): 928 to 5,171 s each on 16 vCPUs (AMD EPYC, Intel Xeon).", "r²SCAN response to a field in VASP, 4 runs (101 atoms): 2,495 to 6,378 s each on 16 vCPUs (AMD EPYC, Intel Xeon).", "r²SCAN+rVV10 force constants in VASP, 4 runs (101 atoms): 1,561 to 2,399 s each on 16 vCPUs (AMD EPYC, Intel Xeon).", "r²SCAN+rVV10 elastic constants in VASP, 6 runs (101 atoms): 4,560 to 8,221 s each on 16 vCPUs (AMD EPYC, Intel Xeon).", "HSE06 levels in VASP, 4 runs (101 atoms): 421 to 763 s each on 16 vCPUs (AMD EPYC, Intel Xeon).", "r²SCAN optical spectrum in VASP, 4 runs (101 atoms): 1,400 to 2,163 s each on 16 vCPUs (AMD EPYC, Intel Xeon).", "r²SCAN response to a field in VASP (again, by damped steps, as the Born charges had missed their sum rule) (101 atoms): 6,079 s on 16 vCPUs (AMD EPYC)."]}